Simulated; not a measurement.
{"material": "amorphous Si₈₂Al₁₈ oxynitride with 73% N", "family": "silicate glasses and oxynitrides", "design": {"base": "Si", "second": "Al", "second_percent": 18, "third": null, "third_percent": 0, "fourth": null, "fourth_percent": 0, "nitrogen": 73}, "nominal_atomic_percent": {"Al": 7.5, "N": 42.57, "O": 15.75, "Si": 34.18}, "method": "The learned potential PET-MAD-S 1.6 cooled 6 melts of about 102 atoms (starting temperature 3800 to 4200 K) at 84 to 92 K/ps, with its pressure corrected to DFT's, to 45% of their starting temperature, and then to 300 K in a few ps. r²SCAN+rVV10 then relaxed each glass's atoms and volume at 0 K. Springs kept the hot anions from pairing. So fast a quench leaves more disorder than a real glass has, and the composition may really crystallise or unmix. VASP then calculated the cells in r²SCAN+rVV10 at one k-point, without spin. A cell counts as relaxed if no force is over 0.15 eV/Å. A learned potential proposes how the ions follow a strain or a field, and directions in which it slides are pinned. That can leave one cell's modulus a fifth too high. The moduli are Voigt's averages, an upper bound. Neighbours are counted within 1.32 times the cation's usual distance to its three nearest anions, and their means are over the cations. The mean bond length averages each kind of bond's median. The formation energy is from the elements' crystals and molecules, whose runs had their own cutoff and k-meshes, with no correction. The electrons' responses are plain r²SCAN's. The spectrum is of independent electrons on a finer mesh, with the empty bands raised by HSE06's shift. Tauc's line is fitted where α is 30,000 to 200,000 per cm, and no gap is given where it ends well below the cells' lowest transitions. The index is at 633 nm, from ε∞ in a finite field, with that spectrum's dispersion.", "check_against_measurements": {"summary": "Against measurements on dense films and bulk glasses of oxides and oxynitrides, this method's mean error, and its root-mean-square error in a change, were: density 1% low and 5% (45 cases); Young's modulus 18% low and 21% (29 cases); index 1% high and 3% (34 cases); dielectric constant κ 3% low and 37% (76 cases); Tauc gap 13% low and 23% (31 cases, and 1 with no value). Over amorphous materials of all sorts, they were 1% high and 2% for 50 bond lengths, and 1% high and 13% for 53 coordination numbers. No formation energy or thermal conductivity was compared.", "properties": {"density": {"bar": "met", "least_change_taken_as_resolved": "12%"}, "Young's modulus": {"bar": "missed, with an error in a change of 21% (23% among films), against a bar of 11% and 64% for predicting no change", "least_change_taken_as_resolved": "26%"}, "refractive index": {"bar": "missed, with an error in a change of 4.1% among films, against a bar of 3.5% and 19% for predicting no change", "least_change_taken_as_resolved": "7%"}, "dielectric constant κ": {"bar": "missed, with an error in a change of 37% (45% among films), against a bar of 15% and 90% for predicting no change", "least_change_taken_as_resolved": "45%"}, "Tauc gap": {"bar": "missed, with an error in a change of 23%, against a bar of 9% and 39% for predicting no change", "least_change_taken_as_resolved": "26%"}, "mean bond length": {"bar": "missed, with an error in a change of 2.7% among films, against a bar of 2% and 22% for predicting no change", "least_change_taken_as_resolved": "4%"}, "mean coordination number": {"bar": "missed, with an error in a change of 13% (15% among films), against a bar of 10% and 69% for predicting no change", "least_change_taken_as_resolved": "17%"}}}, "density_g_per_cm3": {"mean": 2.928, "standard_error": 0.021, "cells": 6}, "youngs_modulus_gpa": {"mean": 199.183, "standard_error": 4.678, "cells": 6}, "refractive_index": {"mean": 1.911, "standard_error": 0.003, "cells": 4}, "static_dielectric_constant": {"mean": 7.692, "standard_error": 0.12, "cells": 4}, "tauc_gap_ev": {"mean": 4.892, "standard_error": 0.049, "cells": 4}, "mean_coordination": {"mean": 4.027, "standard_error": 0.013, "cells": 6}, "mean_bond_length_angstrom": {"mean": 1.745, "standard_error": 0.002, "cells": 6}, "formation_energy_ev_per_atom": {"mean": -1.561, "standard_error": 0.006, "cells": 6}, "reuss_lower_bound_on_youngs_modulus_gpa": 192.347, "neighbours": {"Al": {"N": {"number": 3.217, "median_distance_angstrom": 1.884}, "O": {"number": 0.935, "median_distance_angstrom": 1.851}}, "N": {"Al": {"number": 0.565, "median_distance_angstrom": 1.884}, "Si": {"number": 2.553, "median_distance_angstrom": 1.736}}, "O": {"Al": {"number": 0.448, "median_distance_angstrom": 1.851}, "Si": {"number": 1.781, "median_distance_angstrom": 1.635}}, "Si": {"N": {"number": 3.186, "median_distance_angstrom": 1.736}, "O": {"number": 0.814, "median_distance_angstrom": 1.635}}}, "spectrum": {"note": "Near and below the gap it includes the defect states that so fast a quench leaves.", "photon_energy_ev": [3.9, 4.4, 4.9, 5.4, 5.9, 6.4, 6.9, 7.4, 7.9], "epsilon_2": [0.0, 0.003, 0.035, 0.148, 0.369, 0.765, 1.232, 1.764, 2.255]}, "notes_on_the_results": {"remarks": ["HSE06's highest filled and lowest empty levels at Γ, which may be a defect's, lie 4.57, 4.67, 4.71, 4.45 eV apart in the cells. It puts the six levels on each side of the gap 0.92 eV further apart, on average, than r²SCAN does.", "Tauc's line is fitted to the cells' mean r²SCAN spectrum of independent electrons, raised by that much, where α is 30,000 to 200,000 cm⁻¹. α first reaches 10,000 cm⁻¹ at 5.15 eV and 100,000 cm⁻¹ at 6.35 eV.", "The cells' own indices are 1.914, 1.904, 1.917, 1.909, and those cells' mean density is 2.950 g/cm³."]}, "run_times": ["melt and quench on the learned potential PET-MAD-S 1.6 (with VASP's single points, to correct its pressure), 6 runs (101 to 103 atoms): 4,833 to 8,122 s each on 4 vCPUs (AMD EPYC).", "r²SCAN+rVV10 relaxation in VASP, 6 runs (101 to 103 atoms): 198 to 367 s each on 16 vCPUs (AMD EPYC, Intel Xeon).", "r²SCAN response to a field in VASP, 4 runs (101 to 103 atoms): 433 to 1,131 s each on 16 vCPUs (AMD EPYC, Intel Xeon).", "r²SCAN+rVV10 force constants in VASP, 4 runs (101 to 103 atoms): 689 to 1,226 s each on 16 vCPUs (AMD EPYC).", "r²SCAN+rVV10 elastic constants in VASP, 6 runs (101 to 103 atoms): 471 to 1,103 s each on 16 vCPUs (AMD EPYC, Intel Xeon).", "HSE06 levels in VASP, 4 runs (101 to 103 atoms): 82 to 109 s each on 16 vCPUs (AMD EPYC, Intel Xeon).", "r²SCAN optical spectrum in VASP, 4 runs (101 to 103 atoms): 310 to 674 s each on 16 vCPUs (AMD EPYC, Intel Xeon)."]}